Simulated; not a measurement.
{"formula": "La2Mg4RhCu", "space_group": "Amm2", "property": "optical response and colour of a metal", "method": {"name": "r²SCAN", "program": "dft", "known_error": "In our tests on 21 metals, its reflectance near 633 nm missed the measured one by 4 percentage points in the median, but by 19 to 28 in copper, TiN and AuAl₂, and in an earlier test by 38 in VN."}, "notes": ["The spectrum is that of independent particles, without local fields or spin–orbit coupling. The free electrons' damping isn't calculated, but taken as 0.1 eV. The transitions between bands are smeared by 0.1 eV, and their lifetimes, which would smooth peaks and dips, are left out.", "A reflectance is a flat surface's at normal incidence, and the colour is that of its mirror reflection in daylight. They and ε are means over polarisations. The film is free-standing and has that mean ε, and the sunlight is AM1.5G. The sphere is far smaller than the wavelength, and a value for a range is a mean over photon energy.", "r²SCAN misplaces the f levels of La, so the transitions from or to them are unreliable.", "The lowest plasmon is taken as the first energy at which ε₁ rises through zero with an ε₂ under 2, or under 5 if that zero is sharp. The strongest peak of energy loss can lie far higher. Over 8 eV ε₁ often grazes zero, so the plasmon can be many eV wide, and another zero could have counted. Its energy hasn't been tested against measurement."], "values": {"unscreened_plasma_energy_of_free_electrons_eV": 3.03, "least_unscreened_plasma_energy_over_polarisations_eV": 2.17, "polarisation_of_plasmon_and_onset": "along b", "lowest_plasmon_eV": 11.34, "interband_onset_eV": null, "reflectance_percent": {"450 nm": 58, "550 nm": 60, "633 nm": 60, "650 nm": 60}, "permittivity_at_633_nm": {"ε1": -5.3, "ε2": 21}, "interband_ε2": {"0.5 eV": 65, "0.75 eV": 46, "1 eV": 32, "1.25 eV": 28, "1.5 eV": 24, "2 eV": 20, "3 eV": 9.6, "5 eV": 5.1}, "plasmonic_quality_−ε1/ε2_at_633_nm": 0.25, "colour_CIELAB": {"L*": 82, "a*": 0, "b*": 3, "C*": 3}, "sunlight_absorbed_by_an_opaque_piece_percent": 39, "daylight_through_a_10_nm_film_percent": 25, "width_of_hyperbolic_range_eV": 0.0, "absorption_of_a_small_sphere_in_water_um2_per_um3": {"400 to 700 nm": 20, "700 to 1350 nm": 5.4}, "mean_interband_ε2_from_800_to_2500_nm": 37}, "structure": {"cell": {"a": 8.22, "b": 4.409, "c": 10.252}, "sites": [["La", "2a", 0, 0, 0], ["La", "2b", 0.5, 0, 0.1098], ["Mg", "4c", 0.1944, 0, 0.7096], ["Mg", "4c", 0.3016, 0, 0.3962], ["Rh", "2a", 0, 0, 0.2579], ["Cu", "2b", 0.5, 0, 0.8238]], "relaxed_in": "r²SCAN", "starting_structure": "a calculated one from the Open Quantum Materials Database"}, "ground_state": {"method": "r²SCAN", "program": "dft", "energy_above_hull_meV_per_atom": 0, "magnetic_order": "none"}, "notes_on_the_results": {"notes": ["The free electrons' plasma energy is 3.03 eV (2.7 along a, 3.9 along b and 2.2 along c). The plasmon is given for light polarised along b, where the crystal conducts best. With the transitions between bands, the lowest plasmon lies at 11.34 eV, where that polarisation's ε₁ rises through zero and ε₂, with the free electrons' part, is 0.58.", "For light polarised along b, the ε₂ of the transitions between bands is already over 1 at 0.3 eV, the lowest energy that is looked at, so no onset is given. A clear window, in which it stays under 1 just above the plasmon, is looked for only where the plasmon lies under 5 eV.", "At 633 nm, depending on the polarisation, it reflects 55% along a, 63% along b and 62% along c, a contrast of 8 points.", "The absorption of a small sphere of it in water has no strong, clear peak between 0.5 and 5 eV, but rises to 98 μm² per μm³ by 5 eV. The sphere's plasmon needs ε₁ near −3.5 and a small ε₂.", "From 0.87 eV to 1.77 eV, ε₁ is negative for one polarisation and positive for another, and that is the widest of several such stretches. But to count as hyperbolic it has to be larger in size than ε₂ in both, and no such range is 0.05 eV wide. Within that stretch it comes nearest at 1.36 eV, where ε is −7.3 + 21i along a, −9.4 + 28i along b and 6.7 + 31i along c."]}, "run_times": {"this_property": ["r²SCAN single point with independent-particle optics (8 atoms, 400 k-points, 82 empty bands): 39 min on 4 vCPUs (AMD EPYC)."]}}